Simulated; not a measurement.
{"formula": "AgIr2F11", "space_group": "I4/mcm", "property": "effective masses", "method": {"name": "r²SCAN without spin–orbit coupling or phonons, as the bare bands' conductivity masses, averaged over each edge's carriers at 300 K", "program": "The DFT code and BoltzTraP2 26.3.1"}, "notes": ["A carrier's mass is the harmonic mean over directions.", "The distance to the next band is the least at one k-point, among the states within 0.1 eV of the edge.", "The moments are held in their order, which a real crystal may have lost at 300 K. Another order, even of nearly the same energy, can halve or double a heavy mass.", "Values are capped at 50 mₑ. A heavier mass is only rough, and the interpolation's noise can make it far too light.", "The remaining notes are on the crystal's structure and ground state.", "The ground state's band edges weren't searched for again with spin–orbit coupling, so its gap with that may be too wide. The ground state's two gaps alone don't show whether spin–orbit coupling has inverted the bands.", "With spin–orbit coupling a gap in r²SCAN is usually too narrow, unless the bands are inverted, so it needn't be nearer the real one than the gap without.", "The magnetic orders were compared without spin–orbit coupling, which is strong on Ir, and can change which is lowest.", "r²SCAN can choose the wrong magnetic order, or give one to a crystal that really has none."], "caution": "Some of these results are doubtful; see the notes after them.", "values": {"electron_mass_mₑ": 7.8, "electron_masses_by_direction_mₑ": {"in the ab plane": 5.2, "along c": "over 50"}, "electron_density_of_states_mass_mₑ": 6.6, "effective_density_of_conduction_states_at_300_K_per_cm3": 4.2e+20, "distance_to_the_next_conduction_band_of_its_spin_eV": 0.0, "hole_mass_mₑ": 35, "hole_masses_by_direction_mₑ": {"in the ab plane": 25, "along c": "over 50"}, "hole_density_of_states_mass_mₑ": 23, "effective_density_of_valence_states_at_300_K_per_cm3": 2.7e+21, "distance_to_the_next_valence_band_of_its_spin_eV": 0.0}, "structure": {"cell": {"a": 9.002, "c": 10.402}, "sites": [["Ag", "4a", 0, 0, 0.25], ["Ir", "8h", 0.1566, 0.6566, 0], ["F", "4d", 0, 0.5, 0], ["F", "8h", 0.3015, 0.8015, 0], ["F", "32m", 0.0544, 0.237, 0.3716]], "relaxed_in": "r²SCAN", "starting_structure": "a calculated one from the Alexandria database"}, "ground_state": {"method": "r²SCAN", "program": "dft", "energy_above_hull_meV_per_atom": 26, "magnetic_order": "antiferromagnetic"}, "notes_on_the_results": {"notes": ["Spin–orbit coupling, which is left out, takes much of r²SCAN's gap, so the real masses may be far from these, and even several times lighter.", "Electrons: 5.22 mₑ in the ab plane and over 650 along c, with a harmonic mean of 7.80. Their density-of-states mass, with all bands and valleys, is 6.56 mₑ. At the edge's own wavevector, the next band of its spin lies 0.10 eV higher. Among the states within 0.1 eV of the edge, that vertical distance falls to zero.", "Holes: 24.8 mₑ in the ab plane and 230 along c, with a harmonic mean of 35.4. Their density-of-states mass, with all bands and valleys, is 22.9 mₑ. At the edge's own wavevector, the next band of its spin lies 0.01 eV lower. Among the states within 0.1 eV of the edge, that vertical distance falls to zero.", "The gap of these bands, 0.21 eV, is well under HSE06's, 1.75, so their edges may be other states than the real ones, or have other shapes.", "The magnetic cell is twice as large as the crystal's primitive cell. That folds the bands, so the next band can be the same one, brought from another wavevector.", "A check of the slopes at some points suggests that the interpolation makes the electrons about 10% too heavy.", "A check of the slopes at some points suggests that the interpolation makes the holes about 9% too heavy.", "The remaining notes are on the crystal's structure and ground state.", "Without a U, the gap in r²SCAN of a compound with moments on an open d shell can be several times too narrow."], "on_the_method": {"known_error": "We have no test on magnets or on bands as narrow as its electrons' and holes', whose masses depend strongly on the functional, and whose real carriers often hop as small polarons."}}, "run_times": {"this_property": ["r²SCAN single point with band energies, 8 runs (56 atoms, 48 k-points, spin-polarised): from 41 s (bands at 2 k-points) to 4.6 min (bands at 160 k-points) on 16 vCPUs (AMD EPYC), summing to 20 min.", "BoltzTraP2, band interpolation and Boltzmann transport (56 atoms, 24 bands, 90 irreducible k-points): 4 s on 4 vCPUs (Intel Xeon).", "Together these used 5.3 vCPU-hours."]}}